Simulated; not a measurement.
{"film": "TiSi2", "face": "C49-TiSi₂(021)", "precursor": "Ti(N(CH3)2)4", "co_reactants": ["SiH4", "H2"], "about": "A calculated cycle of thermal atomic layer deposition (ALD), in growth on one face of the film itself, so it says nothing of nucleation on another material. Its values are calculated, and use a measurement only where they say so. The precursor and the process may never have been tried, and volatility wasn't calculated. * marks an adsorbed species, (g) a gas and (s) a solid. Formulas show which atoms are joined, and no multiple bonds.", "caveat": "In rev-vdW-DF2's tests of this slab with Cl, CO and an adatom, a finer k-mesh than the energies' moved an energy of adsorption by up to 0.010 eV (0.7%), a wider cell (where the site was the same) by 0.01 eV (0.8%), and more held layers by 0.04 eV (3.3%), where the percentages are of those energies' mean size. By rev-vdW-DF2's static energies this ending would take up more Si even at the film's Si-poor limit, so a lone fragment here binds to a face that would probably be partly covered. The solid TiSi2 of a cycle's reactions is the usual form, against which this one's static energy is -0.015 eV an atom in rev-vdW-DF2. The film is taken to be this form of the crystal, though it may grow in another, or be amorphous.", "series": ["Thermal ALD on C49-TiSi₂(021) with SiH4 and then H2, in which the metal's precursor changes", "Thermal ALD on C49-TiSi₂(021) from Ti(N(CH3)2)4, in which the co-reactant changes", "Thermal ALD from Ti(N(CH3)2)4 and SiH4 and then H2, in which the film or its face changes"], "conditions": "Ti(N(CH3)2)4 at 10 Pa for 2 s, then SiH4 at 100 Pa for 10 s, then H2 at 100 Pa for 10 s, each followed by 5 s in vacuum.", "method": {"slab": "The slab was cut from the crystal at rev-vdW-DF2's lattice (a = 3.537, b = 13.585, c = 3.572 Å), and is 8.6 Å thick, with its lowest 56% of atoms held and Si outermost. In rev-vdW-DF2 it had the lowest surface energy, by only 0.1%, of 34 endings of 9 low-index faces that aren't polar, each in its smallest cell, at chemical potentials midway between those of the film's equilibria with its two neighbouring solids.", "dft": "Plane-wave PAW DFT in our DFT code. Each adsorbed fragment and each step was calculated alone on a slab about 11 to 14 Å wide. Learned potentials proposed poses and paths, and rev-vdW-DF2 gave the structures and the adsorbates' harmonic vibrations. r²SCAN+rVV10, optB88-vdW and RPBE are single points on those. optB88-vdW is close kin to rev-vdW-DF2, so their agreement shows little. RPBE has no dispersion, and can leave a molecule unbound on those structures, which acts as a false barrier to its landing, so its kinetics means little for bulky precursors.", "network": "The steps were listed by rule: the loss of each ligand, the scissions of small fragments, chosen transfers of H and of ligands, and the ways to volatile products. A step outside that list may be faster. A metal complex or silane that any of our cycles doses is taken only in the pose in which it lands, even where a step makes it on the face. Some have a form that is lower by 0.2 to about 2 eV, so such a step can be far too slow. A larger ligand breaks down only by the one or two routes that a rough search with the learned potential PET-MAD found easiest, and takes H in one order. That choice matters: for one Ru precursor, adding other cycles' carbon fragments cut the growth 7 to 600 times, and the precursor's own deposition thousands of times.", "rates": "Harmonic transition-state theory, on the adsorbates' own modes less a saddle's lowest, with those under 50 cm⁻¹ raised to that, and ideal gases with their full entropy. There's no tunnelling, and equivalent paths count once. Diffusion and a molecule's landing in its adsorbed state are assumed to have no barrier. An atom joins or leaves a solid, with no barrier, as a bare adatom. On a flat face a lone one usually lies well above the solid, so the last ligand may leave more easily at a real step or island. A metal atom can also do so with one of the face's O, as at a kink, and in a further run with one halogen. Either can give etching, which may or may not be real. Where DFT's layers of a compound film's own elements, or of Al or Zn, gather into islands, atoms also pass straight between those and the solids, which can speed etching as well as growth, though a step's values are a lone adatom's. Other atoms first have to leave theirs.", "simulation": "Our own mean-field rate equations, with 15 sites a nm² and nothing fitted to measurements, ran from the clean face for up to 100 cycles. Residues can go on building up for thousands, so even a growth that isn't marked as still changing may later fall, or stop. By-products never return, one with a metal, Si or B but no C or H leaves no faster than its vapour pressure in that functional allows (where it isn't also a reactant, and the calculated solids and 100 Pa of O2 can make it up; RPBE's is often many powers of ten above the others', and can give false etching), and the face keeps its structure. In a cycle, residues stay on top and block the face, and a solid that their chemical potentials favour is only noted. The precursor was also run by itself, on the steps that all its cycles on this face share, and once more with its metal's carbides, nitrides, oxides and phosphides free to grow and one atomic layer of the film within reach. Any carbon of its own can also become graphite, with no barrier, in a third such run, and in no other. In those three its own O, and its N except on a nitride, are crowded as its other fragments are. No other solid has a surface of its own, so the model can miss the growth of an oxide that ends a real window. The cycles ended sooner only where they repeated exactly, or were very slow to integrate. Any others are marked as still changing if their deposit varied by over 5% plus 0.005 atoms a nm² in the last 30, unless they swing. A swing's mean can depend on the time steps. The metal and each calculated compound of the film's two elements can grow, with no barrier to nucleation or to mixing, though a bare metal atom reaches a compound only through its pure solid, and one atomic layer of the earlier film can react in each cycle, or in the whole of a reactant's run by itself. Many windows rest on that depth. Si or B that nothing takes up stays adsorbed, so its dose limits itself by assumption. Bare foreign adatoms that are under 1e-20 a site name no solid, unless the face also holds islands of them, or bare carbon chains.", "crowding": "A fragment's binding weakens as in DFT's layers of it, or of one with the same two or more atoms other than H, and steeply beyond the densest, which a small cell can make too sharp for a large ligand. Any other, and NH3, is raised by the layer's spreading pressure times its van der Waals footprint, and if it's volatile by at most its binding. Any attraction in DFT's layers is left out, unless single atoms gather into islands. A gas with a calculated vapour pressure counts as volatile above 1e-4 Pa, a sharp switch that can itself start or stop the growth. Only this cycle's own layers lend their curves, so another cycle on this face may crowd the same fragment differently. A molecule that may lie on top of the layer takes almost no room, so one that evaporates slowly can pile up past a layer. A metal complex's saddle is raised as its reactants are, and any other by the mean of its two sides. There are no hydrogen bonds between unlike species, so NH3 and H2O are hindered too much. In 5678 of our rev-vdW-DF2 calculations of a fragment or a saddle in a layer of another, made after this rule was chosen, the mean rise was 0.52 eV, and 0.80 eV by this rule, whose mean error was 0.50 eV (77% of the rises' mean size). 40% of those layers were of O, CO, Cl or F, and 75% on pure metals. A full layer can jam, since a step's products need their whole size in it, which can give a false lack of growth. Growth can be very sensitive to those sizes: making one residue 7% smaller cut one cycle's a hundredfold, and giving fragments that differ only in H their own sizes, in place of one, moved some onsets by over 200 K, in several functionals alike. The model also assumes that H crowds only H, that bare metal atoms crowd only each other, that a co-reactant's own O, N, halogen, Si, B, Al or Zn species crowd only each other (but for O beside a halide or oxide precursor), and that all the rest crowd each other. In DFT's layers those groups do crowd each other. The assumption stands in for a real layer's defects and for reactions on top of it, so the groups' amounts can add up to more than a real face holds. One further run has a single group. Where a layer was calculated in two cells, and its lone fragment binds more strongly in the wider one than in the narrower, that gain is left out, as is any smaller repulsion."}, "checks_against_measurements": ["This model missed our pass mark against published processes (70% of each outcome right, and temperatures within 50 K, better than guessing their median and 75% in order). So did an earlier version, whose cases guided its changes. It ran at its own doses, on flat faces, and is fitted to no case, but wasn't built blind to any. Growth counted, self-limited or not, at any temperature that the paper tried, unless one foreign solid stayed favoured. The figures are rev-vdW-DF2's. Its new cases are too few for a pass. Of 6 processes that grew the metal, it grew it in 3, but all of those are just old cases with one more dose. In 6 that grew an oxide or a nitride, it grew no metal, but nothing else either. For 7 precursors, its temperatures of decomposition were a mean 219 K from the published ones (42% of the absolute temperature; +162 K with its sign), or 120 K (23%; +40 K) if their carbon can become graphite, against 85 K for guessing their median. Many of the published ones are only upper bounds, and one is disputed. On the old cases, which are no test of the changes, it grew the metal in 19 of the 24 that did (RPBE in 4, and rev-vdW-DF2 in 2 if every adsorbate crowds every other), and wrongly in 3 of the 11 that didn't. It was off by 78 K (16%; +58 K) in 18 lowest reported temperatures of growth, against 47 K for guessing, and by 267 K (50%; +255 K) in 8 of decomposition, or 126 K (24%; +37 K) with graphite, against 86 K. Temperatures outside 50 to 650 °C count as those ends, and without graphite 9 of the 15 precursors didn't decompose below 650 °C. Most of the processes that grew the metal burn the ligands of Ru, Rh or Ir, and none confirms the model's growth from a chloride, or of a silicide or an aluminide.", "The model also missed our pass mark on published processes for Co, Cu, Ni, Pt, W and four nitrides, with no silicide or aluminide among them. They were listed beforehand, but the model was then changed after runs on closely related cycles, and a few weren't calculated. In rev-vdW-DF2 it grew the metal in 13 of 15 that did (7 if every adsorbate crowds every other, and 4 in RPBE), though two of those were only a Cu precursor's own decomposition. The count stayed at 13 until more of nitrogen's steps were added, which made it 14, but that came after these results had been seen, so the gain is no test. It grew the metal in just 2 of 12 more that had been set aside as poorer tests. It grew a conducting nitride in 2 of 10 that did, and only from 450 °C. Of 28 that gave an oxide, another nitride or nothing, it wrongly grew the conductor in 11 (4 with that crowding), and nothing in 14. With O₂ or O₃ as the only co-reactant, all 12 processes of Co, Cu, Ni and W really gave oxides, but it gave the metal in 7. It was off by a mean 122 K (23% of the absolute temperature; +89 K with its sign) in 11 lowest reported temperatures of growth, most of all on the nitrides, against 79 K for guessing their median. In 11 temperatures of decomposition, many only bounds and none on Cu or Ni, it was off by 264 K (51%; +264 K), or 135 K (26%; +84 K) with graphite, against 66 K. Those figures count as 650 °C the 2 that didn't grow below that, and the 7 that didn't decompose (1 with graphite).", "Against the tabulated enthalpies of 26 whole reactions of 12 precursors (halides, carbonyls and RuO₄), for each molecule of precursor, the mean absolute error was 1.57 eV (47% of the mean size) in rev-vdW-DF2, 1.59 (47%) in r²SCAN+rVV10, 1.94 (57%) in optB88-vdW and 1.76 (52%) in RPBE. Every one was too far uphill in every method, so the methods' spread doesn't show this error. VASP repeated three of them in all but RPBE, and was a further 0.05 to 0.36 eV uphill (2% to 13% of the error). In rev-vdW-DF2, 93 differences between them of over 0.3 eV (5.1 on average) were 15% off, and 95% had the right sign. So rev-vdW-DF2 missed our pass mark (0.5 eV and 15%). For 3 that burn two precursors' ligands, the mean absolute error was 5.53 eV (8.9% of the mean size) in rev-vdW-DF2, 4.46 (7.1%) in r²SCAN+rVV10, 5.67 (9.1%) in optB88-vdW and 4.88 (7.8%) in RPBE. So rev-vdW-DF2 missed our pass mark (the same).", "Against 15 barriers of small molecules on Ru, Rh, Ir and NiAl, derived from measurements (three are those of functionals that match molecular beams, one of them RPBE), the mean absolute error was 0.41 eV (46% of the mean size) in rev-vdW-DF2, 0.50 (55%) in r²SCAN+rVV10, 0.35 (39%) in optB88-vdW and 0.16 (18%) in RPBE. On average rev-vdW-DF2 put the 7 from the gas 0.56 eV (77%) too low, the 5 splittings on the surface 0.29 eV (31%) too low and the 3 recombinations 0.28 eV (22%) too high. In rev-vdW-DF2, 29 differences between them of over 0.2 eV (0.87 on average) were 58% off, and 86% had the right sign. So rev-vdW-DF2 missed our pass mark (0.2 eV and 25%, with differences under 50% off and 85% right in sign). RPBE met it. Trends between faces are barely tested. No measured case had a halogen, a precursor or a large ligand, or was on Mo or a silicide.", "Against 9 binding energies of H, O and small molecules on Ru, Rh and Ir, derived from measurements, the mean absolute error was 0.33 eV (29% of the mean size) in rev-vdW-DF2, 0.49 (43%) in r²SCAN+rVV10, 0.33 (29%) in optB88-vdW and 0.29 (25%) in RPBE. In rev-vdW-DF2, all of them were too strong. RPBE's error is mostly that of NH₃ and two alkanes, which it binds too weakly or not at all. In rev-vdW-DF2, 7 differences between them of over 0.2 eV (0.61 on average) were 25% off, and 100% had the right sign. So rev-vdW-DF2 missed our pass mark (0.2 eV and 25%, with differences under 50% off and 85% right in sign). Trends between faces are barely tested. No measured case had a halogen, a precursor or a large ligand, or was on Mo or a compound."], "this_network": {"fragments": 56, "steps": {"with a saddle": 89, "with no saddle on their lowest proposed path": 1}, "layers": 16}, "how_steps_are_given": "Each functional's list is the reaction energy and the barrier (electronic, in eV), and log10 of the rate constant per second at 200, 300 and 400 °C. All are for the bare face, and count from reactants that lie apart, so crowding changes them. A rate is the constant times each reactant's coverage, and a landing's is for one site at its dose's pressure. The bonds and the prefactor are rev-vdW-DF2's, and the prefactor goes with the electronic barrier at 300 °C. The lists of fastest steps rank only scissions, chosen transfers and desorption, and not additions or most other reverse steps, which may be faster.", "cycle": {"simulation": "rev-vdW-DF2's at 400 °C", "outcome": "no growth of TiSi2, with solid SiC favoured", "route": "A closed route for one unit of film, which doesn't run at any useful rate. It's pieced together from the commonest steps in any of that simulation's cycles, with a preference for taking up a co-reactant and for ordinary by-products. On balance this route takes up no H2.", "net": {"reaction": "Ti(N(CH3)2)4(g) + 2 SiH4(g) → TiSi2(s) + 4 CH3NCH2(g) + 6 H2(g)", "electronic energy, and free energy at 200, 300 and 400 °C with each gas at 1 bar, in eV": {"rev-vdW-DF2": [4.54, -0.55, -1.44, -2.35], "r²SCAN+rVV10": [5.25, 0.16, -0.73, -1.64], "optB88-vdW": [5.04, -0.04, -0.94, -1.85], "RPBE": [3.98, -1.11, -2.0, -2.91]}, "agreement": "The functionals agree on the sign at 300 °C, where they differ by up to 1.27 eV, or 99% of its mean size.", "by_other_methods": {"about": "Enthalpy at 298 K, partly from measurement. The gases and the solid's free atoms are in each method, in Gaussians, with rev-vdW-DF2's vibrations. The atoms condense by their elements' measured enthalpies of sublimation (CRC Handbook, 2000), and a compound forms from its elements in rev-vdW-DF2. It has no spin–orbit coupling, whose lowering of a heavy atom would put deposition further downhill. No rate or simulation uses it. Against the tabulated enthalpies of 12 reductions of gaseous halides and oxides by H₂, the mean absolute error was 0.46 eV (20% of the mean size) in ωB97M-V, 0.55 (23%) in ωB97M(2) and 0.35 (15%) in CCSD(T). So ωB97M-V missed our pass mark (0.5 eV and 15%). On the 26 reactions by which the slabs' methods were checked, the mean absolute error was 0.72 eV (21% of the mean size) in ωB97M-V, 0.85 (25%) in ωB97M(2) and 0.32 (9.4%) in CCSD(T). On the 3 that burn ligands, the mean absolute error was 1.68 eV (2.7% of the mean size) in ωB97M-V, 1.68 (2.7%) in ωB97M(2) and 0.32 (2.1%) in CCSD(T) (on the 1 that gave a value). No scored case had Rh or Ir.", "enthalpy_at_25_°C_eV": {"CCSD(T)": 3.7, "ωB97M-V": 3.35, "ωB97M(2)": 3.72}}}, "doses": [{"dose": "Ti(N(CH3)2)4", "sum": "Ti(N(CH3)2)4(g) + 2 Si* → TiSi2(s) + 4 CH3NCH2(g) + 2 H2(g)", "steps": [{"step": "Ti(N(CH3)2)4(g) → Ti(N(CH3)2)4*", "rev-vdW-DF2": [-1.76, 0.0, 3.7, 3.7, 3.7], "r²SCAN+rVV10": [-2.06, 0.0, 3.7, 3.7, 3.7], "optB88-vdW": [-1.8, 0.0, 3.7, 3.7, 3.7], "RPBE": [0.77, 0.77, -16.4, -14.7, -13.4]}, {"step": "Ti(N(CH3)2)4* → Ti(N(CH3)2)3* + N(CH3)2*", "rev-vdW-DF2": [-1.18, 0.37, 9.0, 9.7, 10.2], "r²SCAN+rVV10": [-1.23, 0.41, 8.5, 9.3, 9.8], "optB88-vdW": [-1.07, 0.35, 9.2, 9.9, 10.3], "RPBE": [-1.08, 0.25, 10.2, 10.7, 11.1], "bonds_at_the_saddle": "Ti–N 3.26 Å", "log10_prefactor": 12.9}, {"step": "Ti(N(CH3)2)3* → Ti(N(CH3)2)2* + N(CH3)2*", "rev-vdW-DF2": [-0.64, 0.15, 11.2, 11.5, 11.7], "r²SCAN+rVV10": [-0.63, 0.2, 10.7, 11.1, 11.3], "optB88-vdW": [-0.58, 0.14, 11.3, 11.6, 11.8], "RPBE": [-0.59, 0.08, 11.9, 12.1, 12.2], "bonds_at_the_saddle": "Ti–N 2.74 Å", "log10_prefactor": 12.8}, {"step": "Ti(N(CH3)2)2* → Ti(N(CH3)2)* + N(CH3)2*", "rev-vdW-DF2": [-0.3, 0.35, 9.6, 10.2, 10.7], "r²SCAN+rVV10": [-0.3, 0.38, 9.3, 10.0, 10.5], "optB88-vdW": [-0.27, 0.34, 9.7, 10.3, 10.8], "RPBE": [-0.38, 0.04, 12.9, 12.9, 13.0], "bonds_at_the_saddle": "Ti–N 2.90 Å", "log10_prefactor": 13.3}, {"step": "Ti(N(CH3)2)* → Ti(CH3NCH2)* + H*", "rev-vdW-DF2": [0.18, 0.99, 3.2, 4.8, 5.9], "r²SCAN+rVV10": [0.11, 1.05, 2.6, 4.3, 5.5], "optB88-vdW": [0.24, 1.05, 2.6, 4.3, 5.5], "RPBE": [0.33, 1.19, 1.1, 3.1, 4.5], "bonds_at_the_saddle": "C–H 1.79 Å", "log10_prefactor": 13.5}, {"step": "Ti(CH3NCH2)* → Ti* + CH3NCH2*", "rev-vdW-DF2": [0.4, 1.19, -0.5, 1.7, 3.2], "r²SCAN+rVV10": [0.37, 1.26, -1.2, 1.1, 2.8], "optB88-vdW": [0.44, 1.19, -0.5, 1.7, 3.2], "RPBE": [0.78, 1.58, -4.7, -1.7, 0.3], "bonds_at_the_saddle": "Ti–N 2.53 Å", "log10_prefactor": 12.2}, {"step": "N(CH3)2* → CH3NCH2* + H*", "times": "3", "rev-vdW-DF2": [0.35, 1.37, -0.1, 2.2, 3.8], "r²SCAN+rVV10": [0.28, 1.45, -0.9, 1.5, 3.2], "optB88-vdW": [0.37, 1.43, -0.6, 1.8, 3.4], "RPBE": [0.43, 1.5, -1.4, 1.1, 2.9], "bonds_at_the_saddle": "C–H 1.55 Å", "log10_prefactor": 14.3}, {"step": "CH3NCH2* → CH3NCH2(g)", "times": "4", "rev-vdW-DF2": [1.69, 1.69, 0.9, 3.8, 5.9], "r²SCAN+rVV10": [1.88, 1.88, -1.1, 2.2, 4.5], "optB88-vdW": [1.67, 1.67, 1.1, 4.0, 6.1], "RPBE": [0.7, 0.7, 11.4, 12.5, 13.1], "log10_prefactor": 18.7}, {"step": "2 H* → H2*", "times": "2", "note": "Its top is the highest of several saddles.", "rev-vdW-DF2": [0.77, 0.95, 3.6, 5.5, 6.8], "r²SCAN+rVV10": [0.99, 1.16, 1.5, 3.7, 5.3], "optB88-vdW": [0.72, 0.92, 4.0, 5.9, 7.1], "RPBE": [0.57, 0.84, 4.9, 6.5, 7.7], "bonds_at_the_saddle": "H–H 0.77 Å", "log10_prefactor": 13.9}, {"step": "H2* → H2(g)", "times": "2", "rev-vdW-DF2": [0.05, 0.05, 11.1, 11.0, 11.0], "r²SCAN+rVV10": [0.04, 0.04, 11.2, 11.1, 11.0], "optB88-vdW": [0.06, 0.06, 11.0, 10.9, 10.9], "RPBE": [-0.01, 0.0, 11.7, 11.5, 11.4], "log10_prefactor": 11.5}, {"step": "Ti* → Ti(s)", "reaction_energy_eV": {"rev-vdW-DF2": 0.47, "r²SCAN+rVV10": 0.6, "optB88-vdW": 0.43, "RPBE": 0.49}}, {"step": "1/2 Ti(s) + Si* → 1/2 TiSi2(s)", "times": "2", "reaction_energy_eV": {"rev-vdW-DF2": -0.81, "r²SCAN+rVV10": -0.82, "optB88-vdW": -0.71, "RPBE": -0.78}}]}, {"dose": "SiH4", "sum": "2 SiH4(g) → 4 H2(g) + 2 Si*", "steps": [{"step": "SiH4(g) → SiH4*", "times": "2", "rev-vdW-DF2": [-0.22, 0.0, 5.0, 4.8, 4.7], "r²SCAN+rVV10": [-0.21, 0.0, 4.9, 4.8, 4.7], "optB88-vdW": [-0.21, 0.0, 4.9, 4.7, 4.6], "RPBE": [0.32, 0.32, -0.7, 0.1, 0.7]}, {"step": "SiH4* → SiH3* + H*", "times": "2", "rev-vdW-DF2": [-1.15, 0.08, 12.1, 12.1, 12.1], "r²SCAN+rVV10": [-1.35, 0.06, 12.3, 12.3, 12.3], "optB88-vdW": [-1.08, 0.15, 11.4, 11.5, 11.6], "RPBE": [-1.04, 0.13, 11.5, 11.7, 11.8], "bonds_at_the_saddle": "Si–H 1.80 Å", "log10_prefactor": 12.8}, {"step": "SiH3* → SiH2* + H*", "times": "2", "rev-vdW-DF2": [-0.03, 0.55, 7.9, 8.8, 9.4], "r²SCAN+rVV10": [-0.17, 0.63, 7.0, 8.1, 8.9], "optB88-vdW": [0.05, 0.58, 7.6, 8.6, 9.2], "RPBE": [0.04, 0.59, 7.4, 8.4, 9.1], "bonds_at_the_saddle": "Si–H 2.31 Å", "log10_prefactor": 13.6}, {"step": "SiH2* → SiH* + H*", "times": "2", "rev-vdW-DF2": [-0.49, 0.2, 11.7, 12.0, 12.3], "r²SCAN+rVV10": [-0.51, 0.33, 10.4, 10.9, 11.3], "optB88-vdW": [-0.42, 0.29, 10.8, 11.3, 11.6], "RPBE": [-0.53, 0.17, 12.0, 12.3, 12.5], "bonds_at_the_saddle": "Si–H 2.15 Å", "log10_prefactor": 13.8}, {"step": "SiH* → Si* + H*", "times": "2", "rev-vdW-DF2": [0.02, 0.42, 8.8, 9.5, 10.0], "r²SCAN+rVV10": [-0.03, 0.46, 8.4, 9.2, 9.7], "optB88-vdW": [-0.03, 0.39, 9.2, 9.8, 10.2], "RPBE": [0.08, 0.49, 8.1, 8.9, 9.5], "bonds_at_the_saddle": "Si–H 2.14 Å", "log10_prefactor": 13.2}, {"step": "2 H* → H2*", "times": "4", "values": "as above"}, {"step": "H2* → H2(g)", "times": "4", "values": "as above"}]}]}, "competing_reactions": {"fastest_steps_of_each_reactant_and_ligand": {"Ti(N(CH3)2)4*": [{"step": "Ti(N(CH3)2)4* → Ti(N(CH3)2)3* + N(CH3)2*", "values": "as above"}, {"step": "Ti(N(CH3)2)4* → Ti(N(CH3)2)4(g)", "rev-vdW-DF2": [1.76, 1.76, 6.2, 9.2, 11.3], "r²SCAN+rVV10": [2.06, 2.06, 3.0, 6.6, 9.0], "optB88-vdW": [1.8, 1.8, 5.8, 8.8, 10.9], "RPBE": [-0.77, 0.0, 13.0, 13.1, 13.1], "log10_prefactor": 24.7}, {"step": "Ti(N(CH3)2)4* → Ti(CH3NCH2)(N(CH3)2)3* + H*", "rev-vdW-DF2": [-0.66, 1.01, 4.1, 5.7, 6.8], "r²SCAN+rVV10": [-0.81, 1.1, 3.0, 4.8, 6.1], "optB88-vdW": [-0.6, 1.06, 3.5, 5.2, 6.4], "RPBE": [-0.4, 1.12, 2.9, 4.7, 6.0], "bonds_at_the_saddle": "C–H 1.75 Å", "log10_prefactor": 14.5}], "SiH4*": [{"step": "SiH4* → SiH4(g)", "rev-vdW-DF2": [0.22, 0.22, 13.0, 13.1, 13.1], "r²SCAN+rVV10": [0.21, 0.21, 13.0, 13.1, 13.1], "optB88-vdW": [0.21, 0.21, 13.0, 13.1, 13.1], "RPBE": [-0.32, 0.0, 13.0, 13.1, 13.1], "log10_prefactor": 15.0}, {"step": "SiH4* → SiH3* + H*", "values": "as above"}], "H2*": [{"step": "H2* → H2(g)", "values": "as above"}, {"step": "H2* → 2 H*", "note": "Its top is the highest of several saddles.", "rev-vdW-DF2": [-0.77, 0.18, 8.2, 8.5, 8.7], "r²SCAN+rVV10": [-0.99, 0.16, 8.4, 8.7, 8.9], "optB88-vdW": [-0.72, 0.2, 8.0, 8.4, 8.6], "RPBE": [-0.57, 0.27, 7.2, 7.7, 8.1], "bonds_at_the_saddle": "H–H 0.77 Å", "log10_prefactor": 10.1}], "N(CH3)2*": [{"step": "N(CH3)2* → CH3NCH2* + H*", "values": "as above"}]}, "the_precursor_alone": {"about": "One dose and purge of the precursor on the clean face at 400 °C, in rev-vdW-DF2's simulation.", "gases_given_off_less_taken_up_per_nm2": {"H2(g)": 3.7, "Ti(N(CH3)2)4(g)": -0.31, "CH3NCH2(g)": 0.014}, "left_on_each_nm2": {"Si*": 3.8, "C*": 2.5, "N*": 1.2}, "one_of_its_routes": "TiSi2(s) + Ti(N(CH3)2)4(g) → 2 TiSi(s) + 12 H2(g) + 8 C* + 4 N*", "steps": [{"step": "Ti(N(CH3)2)4(g) → Ti(N(CH3)2)4*", "values": "as above"}, {"step": "Ti(N(CH3)2)4* → Ti(N(CH3)2)3* + N(CH3)2*", "values": "as above"}, {"step": "Ti(N(CH3)2)3* → Ti(N(CH3)2)2* + N(CH3)2*", "values": "as above"}, {"step": "Ti(N(CH3)2)2* → Ti(N(CH3)2)* + N(CH3)2*", "values": "as above"}, {"step": "Ti(N(CH3)2)* → Ti(CH3NCH2)* + H*", "values": "as above"}, {"step": "Ti(CH3NCH2)* → Ti* + CH3NCH2*", "values": "as above"}, {"step": "N(CH3)2* → CH3NCH2* + H*", "times": "3", "values": "as above"}, {"step": "CH3NCH2* → CH3NCH* + H*", "times": "4", "rev-vdW-DF2": [-0.12, 0.59, 8.3, 9.2, 9.8], "r²SCAN+rVV10": [-0.13, 0.67, 7.5, 8.5, 9.2], "optB88-vdW": [-0.13, 0.66, 7.6, 8.5, 9.2], "RPBE": [-0.18, 0.76, 6.5, 7.6, 8.5], "bonds_at_the_saddle": "C–H 1.59 Å", "log10_prefactor": 14.3}, {"step": "CH3NCH* → CH3N* + CH*", "times": "4", "rev-vdW-DF2": [-1.06, 0.67, 6.3, 7.4, 8.2], "r²SCAN+rVV10": [-1.17, 0.75, 5.4, 6.7, 7.6], "optB88-vdW": [-1.07, 0.67, 6.2, 7.3, 8.2], "RPBE": [-0.83, 0.91, 3.7, 5.3, 6.4], "bonds_at_the_saddle": "C–N 2.02 Å", "log10_prefactor": 13.3}, {"step": "CH3N* → CH2N* + H*", "times": "4", "rev-vdW-DF2": [0.24, 0.92, 4.4, 5.8, 6.9], "r²SCAN+rVV10": [0.19, 0.95, 4.0, 5.5, 6.6], "optB88-vdW": [0.31, 0.99, 3.7, 5.2, 6.3], "RPBE": [0.41, 1.07, 2.8, 4.5, 5.7], "bonds_at_the_saddle": "C–H 1.67 Å", "log10_prefactor": 13.9}, {"step": "CH2N* → HCN* + H*", "times": "4", "rev-vdW-DF2": [0.21, 0.83, 5.4, 6.7, 7.7], "r²SCAN+rVV10": [0.2, 0.9, 4.7, 6.2, 7.2], "optB88-vdW": [0.21, 0.86, 5.1, 6.5, 7.4], "RPBE": [0.28, 0.91, 4.6, 6.1, 7.1], "bonds_at_the_saddle": "C–H 1.67 Å", "log10_prefactor": 14.1}, {"step": "HCN* → CH* + N*", "times": "4", "rev-vdW-DF2": [-1.09, 0.76, 5.4, 6.7, 7.7], "r²SCAN+rVV10": [-1.34, 0.71, 5.9, 7.2, 8.1], "optB88-vdW": [-1.13, 0.79, 5.0, 6.4, 7.4], "RPBE": [-1.08, 0.72, 5.8, 7.1, 8.0], "bonds_at_the_saddle": "C–N 1.85 Å", "log10_prefactor": 13.4}, {"step": "CH* → C* + H*", "times": "8", "rev-vdW-DF2": [0.19, 1.5, -1.5, 1.1, 2.9], "r²SCAN+rVV10": [0.19, 1.67, -3.3, -0.5, 1.6], "optB88-vdW": [0.15, 1.51, -1.6, 1.0, 2.8], "RPBE": [0.3, 1.57, -2.3, 0.4, 2.3], "bonds_at_the_saddle": "C–H 1.61 Å", "log10_prefactor": 14.2}, {"step": "2 H* → H2*", "times": "12", "values": "as above"}, {"step": "H2* → H2(g)", "times": "12", "values": "as above"}, {"step": "Ti* → Ti(s)", "values": "as above"}, {"step": "TiSi2(s) → TiSi(s) + Si*", "times": "2", "reaction_energy_eV": {"rev-vdW-DF2": 0.1, "r²SCAN+rVV10": 0.0, "optB88-vdW": -0.03, "RPBE": 0.07}}, {"step": "1/2 Ti(s) + Si* → 1/2 TiSi2(s)", "times": "2", "values": "as above"}]}, "by_thermodynamics": {"about": "Each reactant's most favourable overall reaction by itself or with the film, whatever its rate, among the calculated solids and this network's gases, by rev-vdW-DF2's free energy at 300 °C.", "Ti(N(CH3)2)4": {"reaction": "11/3 TiSi2(s) + Ti(N(CH3)2)4(g) → 22/3 SiC(s) + 2/3 TiC(s) + 4 TiN(s) + 12 H2(g)", "electronic energy, and free energy at 200, 300 and 400 °C with each gas at 1 bar, in eV": {"rev-vdW-DF2": [-8.92, -16.74, -17.83, -18.94], "r²SCAN+rVV10": [-9.59, -17.41, -18.49, -19.6], "optB88-vdW": [-10.24, -18.06, -19.14, -20.25], "RPBE": [-4.33, -12.15, -13.23, -14.34]}, "agreement": "The functionals agree on the sign at 300 °C, where they differ by up to 5.91 eV, or 34% of its mean size."}, "SiH4": {"reaction": "SiH4(g) → Si(s) + 2 H2(g)", "electronic energy, and free energy at 200, 300 and 400 °C with each gas at 1 bar, in eV": {"rev-vdW-DF2": [-0.24, -0.74, -0.84, -0.94], "r²SCAN+rVV10": [-0.18, -0.69, -0.78, -0.88], "optB88-vdW": [-0.2, -0.7, -0.8, -0.9], "RPBE": [0.0, -0.51, -0.6, -0.7]}, "agreement": "The functionals agree on the sign at 300 °C, where they differ by up to 0.24 eV, or 32% of its mean size."}, "H2": "none"}, "decomposition_in_the_gas": {"method": "Single points in Gaussian bases in our DFT code, on PBE0-D3(BJ) structures, for the single steps that a search with the learned potential OrbMol-v2 found likeliest. Saddles have transition-state theory's rates, and bonds that break without one a ceiling, from rejoining at every collision. The rates are for 10 Pa of the vapour in 100 Pa of N2, and are forward ones alone, so less is lost where the products rejoin. Surfaces, chains and routes of several steps aren't counted, and can be far faster. Against 5 measured rates of silanes' and aluminium alkyls' eliminations at high pressure, the rates were off by a mean factor of 18.1 in ωB97M-V, 19.8 in PBE0-D3(BJ) and 86.0 in r²SCAN-D4. As free-energy barriers, in ωB97M-V, 8 differences between them of over 0.2 eV (0.68 on average) were 29% off, and 100% had the right sign. So ωB97M-V missed our pass mark (tenfold, with differences under 50% off and 85% right in sign). No transition metal's rate was checked, nor the slowing at low pressure. These rates aren't in the simulation.", "Ti(N(CH3)2)4": {"fastest_at_400_°C": "Ti(N(CH3)2)4 → Ti(CH3NCH2)(N(CH3)2)2 + HN(CH3)2", "log10 of the calculated channels' forward rate per second at 200, 300 and 400 °C": {"ωB97M-V": [-4.0, -1.0, 1.2], "PBE0-D3(BJ)": [-3.4, 0.4, 2.3], "r²SCAN-D4": [-4.3, -0.2, 2.1], "ωB97M(2)": [-3.9, -0.7, 1.4], "CCSD(T)": [-4.5, -0.7, 1.4]}}, "SiH4": {"fastest_at_400_°C": "SiH4 → SiH2 + H2", "doubts": ["This molecule is one of the check's. At 837 °C and high pressure, ωB97M-V's rate for single molecules is 7.4 times too slow."], "log10 of the calculated channels' forward rate per second at 200, 300 and 400 °C": {"ωB97M-V": [-13.9, -9.4, -6.3], "PBE0-D3(BJ)": [-14.8, -10.2, -6.9], "r²SCAN-D4": [-15.2, -10.5, -7.2], "ωB97M(2)": [-14.9, -10.2, -7.0], "CCSD(T)": [-14.4, -9.8, -6.7]}}, "H2": {"fastest_at_400_°C": "H2 → 2 H", "log10 of a ceiling on the calculated channels' forward rate per second at 200, 300 and 400 °C": {"ωB97M-V": [-39.8, -31.6, -25.8], "PBE0-D3(BJ)": [-38.0, -30.1, -24.5], "r²SCAN-D4": [-39.4, -31.3, -25.6], "ωB97M(2)": [-39.8, -31.6, -25.8], "CCSD(T)": [-40.2, -31.9, -26.1]}}}}, "simulated_growth": {"about": "Simulated every 25 °C. Growth is the metal's atoms a nm² in the last cycle, and counts from 0.15. It's unlimited, as in chemical vapour deposition, if it's over 30 or if a dose of the precursor by itself still deposits over a quarter as much after 200 to 1,900 s of it, on the shared steps, which lack any traps or routes that this cycle's add. That deposit may then still be changing, by tenfold or more. What one reactant deposits otherwise is named at about that share, and etching is a net loss of the metal. Such rates assume an endless supply of gas. Self-limited growth needn't be saturated, since the cycle may clear the residues that stop a reactant by itself. A window is where growth is self-limited, the metal's share of the deposit is within 9 at.% of the film's, the precursor doesn't go on depositing with its residues, and no foreign solid is named. One is named only if it's favoured at the end of every dose (in unlimited growth, of the precursor's), among the elements and the incomplete set of compounds, nearly all binary, that were calculated. The face also has to hold over one atom a nm² of each of its foreign elements, even if only in whole ligands, so a solid may be favoured within a window too. Of several, the one that gains most for each of its atoms is named, though another may be more stable. All four functionals put every checked deposition from a halide, a carbonyl or RuO4 too far uphill, by about half of its enthalpy's mean size, so a lack of growth, or etching, may be false even where they agree.", "doubt": "The precursor's carbon has no sink in the model's main runs, so any that stays shuts the face, and limits the growth by assumption. A lack of deposition by the precursor alone, or a window's upper end, is therefore no sign that it's stable. In the other limit, if its carbon can also become graphite with no barrier, which may be too easy, the precursor alone first goes on depositing at 600 °C in rev-vdW-DF2. Only bare C atoms and chains become graphite, so any other fragments can jam the face, and delay that by over 100 K.", "rev-vdW-DF2": {"outcomes": {"50 to 300 °C": "no growth of TiSi2, with solid Si3N4 favoured", "325 to 650 °C": "no growth of TiSi2, with solid SiC favoured"}, "°C": [100, 150, 200, 250, 300, 350, 400], "Ti in a cycle": [0, 0, 0, 0.0051, 0, 0, 0], "Si in a cycle": [0, 0, 0.0078, 0.01, 0.0097, 0.0087, 0.0077], "Ti from the precursor alone, with no sink for its carbon": [0, 0.018, 0, 0, 0, 0, 0], "Ti from the precursor alone, if its residues can form solids, and its carbon graphite, with no barrier": [0, 0.02, 0.028, 0.0063, 0, 0.0067, 0.021], "still_changing_in_the_last_cycle": "125 °C", "C left in broken ligands by its first dose": [12, 13, 5.8, 4.5, 3.3, 2.5, 2.5], "at_400_°C_where_the_cycles_give_no_growth": {"left_on_each_nm2": {"Si*": 15, "C*": 2.2, "N*": 1.5}, "most_limiting_step": "Ti(N(CH3)2)4* → Ti(N(CH3)2)3* + N(CH3)2*, in the dose and purge of Ti(N(CH3)2)4. Its barrier on the bare face is 0.37 eV. Made ten times faster both ways, it raises the growth a few cycles later from 0.0039 to 0.011, the most of 4 tried that pile up no residue. Over the last 20 of 200 more cycles the mean growth is 0.011 with that haste, and 0.0039 without."}}, "r²SCAN+rVV10": {"outcomes": {"50 °C": "no growth of TiSi2, with solid TiN favoured", "75 to 500 °C": "no growth of TiSi2, with solid Si3N4 favoured", "525 to 650 °C": "no growth of TiSi2, with solid SiC favoured"}, "°C": [100, 150, 200, 250, 300, 350, 400], "Ti in a cycle": [0, 0.0085, 0.0069, 0.0088, 0.011, 0.011, 0.011], "Si in a cycle": [0, 0.017, 0.014, 0.018, 0.022, 0.023, 0.022], "Ti from the precursor alone, with no sink for its carbon": [0, 0.014, 0, 0, 0, 0, 0], "Ti from the precursor alone, if its residues can form solids, and its carbon graphite, with no barrier": [0, 0.014, 0.018, 0.028, 0.028, 0.009, 0.05], "still_changing_in_the_last_cycle": "150 °C", "C left in broken ligands by its first dose": [11, 11, 10, 5.8, 5.3, 4.0, 2.7], "at_400_°C_where_the_cycles_give_no_growth": {"left_on_each_nm2": {"Si*": 15, "N*": 2.2, "C*": 1.5}, "most_limiting_step": "CH3NCH2* → CH3NCH2(g), in the dose and purge of Ti(N(CH3)2)4. Its barrier on the bare face is 1.88 eV. Made ten times faster both ways, it raises the growth a few cycles later from 0.011 to 0.037, the most of 1 tried that pile up no residue. Over the last 20 of 200 more cycles the mean growth is 0.031 with that haste, and 0.008 without."}}, "optB88-vdW": {"outcomes": {"50 to 375 °C": "no growth of TiSi2, with solid Si3N4 favoured", "400 to 650 °C": "no growth of TiSi2, with solid SiC favoured"}, "°C": [100, 150, 200, 250, 300, 350, 400], "Ti in a cycle": [0, 0.0062, 0.0071, 0.0093, 0.0089, 0.0067, 0.0066], "Si in a cycle": [0, 0.012, 0.014, 0.019, 0.018, 0.013, 0.013], "Ti from the precursor alone, with no sink for its carbon": [0, 0.028, 0, 0, 0, 0, 0], "Ti from the precursor alone, if its residues can form solids, and its carbon graphite, with no barrier": [0, 0.03, 0.05, 0.07, 0.021, 0.12, 0.084], "still_changing_in_the_last_cycle": "125 °C", "C left in broken ligands by its first dose": [11, 13, 4.9, 4.9, 3.6, 2.5, 2.5], "at_400_°C_where_the_cycles_give_no_growth": {"left_on_each_nm2": {"Si*": 15, "C*": 2.5, "N*": 1.3}, "most_limiting_step": "Ti(N(CH3)2)4* → Ti(N(CH3)2)3* + N(CH3)2*, in the dose and purge of Ti(N(CH3)2)4. Its barrier on the bare face is 0.35 eV. Made ten times faster both ways, it raises the growth a few cycles later from 0.0066 to 0.022, the most of 21 tried that pile up no residue. Over the last 20 of 200 more cycles the mean growth is 0.022 with that haste, and 0.0066 without."}}, "RPBE": {"outcomes": {"50 to 650 °C": "no growth of TiSi2"}, "°C": [100, 150, 200, 250, 300, 350, 400], "Ti in a cycle": [0, 0, 0, 0, 0, 0, 0], "Si in a cycle": [0, 0, 0, 0, 0.017, 0, 0], "Ti from the precursor alone, with no sink for its carbon": [0, 0, 0, 0, 0, 0, 0], "Ti from the precursor alone, if its residues can form solids, and its carbon graphite, with no barrier": [0, 0, 0, 0, 0, 0, 0], "still_changing_in_the_last_cycle": "325 °C", "C left in broken ligands by its first dose": [0, 0, 0, 0, 0, 0, 0], "at_400_°C_where_the_cycles_give_no_growth": {"left_on_each_nm2": {"Si*": 9.9}}}, "rev-vdW-DF2, if every adsorbate crowds every other": {"50 °C": "no growth of TiSi2, with solid TiN favoured", "75 to 125 °C": "no growth of TiSi2, with solid Si3N4 favoured", "150 to 650 °C": "no growth of TiSi2"}}, "one_simulated_cycle": {"about": "Cycle 100 of rev-vdW-DF2's simulation at 400 °C, on each nm². Only the largest amounts are given.", "doses": [{"dose": "Ti(N(CH3)2)4", "gases_given_off_less_taken_up": {"H2(g)": 0.017, "CH3NCH2(g)": 0.012}, "left_after_its_purge": {"Si*": 15, "C*": 2.2, "N*": 1.5}, "change_in_solids": {}}, {"dose": "SiH4", "gases_given_off_less_taken_up": {"H2(g)": 0.015, "SiH4(g)": -0.0077}, "left_after_its_purge": {"Si*": 15, "C*": 2.2, "N*": 1.5}, "change_in_solids": {}}, {"dose": "H2", "gases_given_off_less_taken_up": {"H2(g)": -0.009}, "left_after_its_purge": {"Si*": 15, "C*": 2.2, "N*": 1.5}, "change_in_solids": {}}]}, "simulated_window_up_to_400_°C": {"rev-vdW-DF2": "none", "r²SCAN+rVV10": "none", "optB88-vdW": "none", "RPBE": "none", "agreement": "No functional has one.", "rev-vdW-DF2, if every adsorbate crowds every other": "none"}}